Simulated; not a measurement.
{"formula": "Sc3N2S", "space_group": "P6_3/mmc", "property": "Bader charges", "method": {"name": "r²SCAN, with Bader's analysis of the density", "program": "our DFT code", "known_error": "In our tests on over 100 crystals, our DFT code's and VASP's mean charges of an element differed by 0.01 e in the median, and by about 0.3 e at most, in perchlorates, where our DFT code's match a calculation with all the electrons."}, "notes": ["A Bader charge is not an oxidation state: in a salt it's usually smaller, and in an alloy it also counts how the atoms share the space.", "Our own script averages the atoms' charges, and gives any maximum of the density on a bond between two like atoms of a non-metal or metalloid to those atoms.", "Electrons between the atoms, as in an electride, count as an atom's unless the density has a maximum there."], "values": {"mean_charges_e": {"Sc": 1.77, "N": -1.96, "S": -1.39}, "mean_basin_volumes_Å3": {"Sc": 9.4, "N": 14.9, "S": 21.9}}, "structure": {"cell": {"a": 3.302, "c": 16.915}, "sites": [["Sc", "2a", 0, 0, 0], ["Sc", "4f", "1/3", "2/3", 0.1447], ["N", "4f", "1/3", "2/3", 0.5784], ["S", "2b", 0, 0, 0.25]], "relaxed_in": "r²SCAN", "starting_structure": "a calculated one from the Open Quantum Materials Database"}, "ground_state": {"method": "r²SCAN", "program": "our DFT code", "energy_above_hull_meV_per_atom": 21, "magnetic_order": "none"}, "run_times": {"this_property": ["Our DFT code, r²SCAN single point with Bader charges (12 atoms, 675 k-points): 17 s on 4 vCPUs (AMD EPYC)."]}}